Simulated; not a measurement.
{"formula": "CsRb3Cu2As2", "space_group": "Pm", "property": "band gap", "method": {"name": "HSE06, without phonons or spin–orbit coupling, but for the values that name the coupling", "program": "dft", "known_error": "In our tests on 80 compounds of Cu or Ag, HSE06 missed the measured gap by 0.35 eV on average, and was usually too narrow."}, "structure": {"cell": {"a": 6.258, "b": 6.115, "c": 6.878, "beta": 108.99}, "sites": [["Cs", "1a", 0, 0, 0], ["Rb", "1a", 0.3494, 0, 0.6774], ["Rb", "1b", 0.0812, 0.5, 0.3454], ["Rb", "1b", 0.7392, 0.5, 0.6708], ["Cu", "2c", 0.5464, 0.2516, 0.177], ["As", "1a", 0.7524, 0, 0.4175], ["As", "1b", 0.3351, 0.5, 0.9368]], "relaxed_in": "r²SCAN+rVV10", "starting_structure": "a calculated one from the Open Quantum Materials Database"}, "values": {"band_gap_eV": 1.63, "gap_type": "direct", "valence_top_at": "Γ", "conduction_bottom_at": "Γ", "least_direct_gap_eV": 1.63, "band_gap_with_spin_orbit_eV": 1.62}, "ground_state": {"method": "r²SCAN+rVV10", "program": "dft", "energy_above_hull_meV_per_atom": 5, "band_gap_eV": 1.17, "magnetic_order": "none"}, "notes_on_the_results": {"notes": ["The gap with spin–orbit coupling is HSE06's, less the 0.01 eV that the coupling takes from the gap in r²SCAN on this structure."]}, "run_times": {"this_property": ["HSE06 single point with band energies (8 atoms, 72 k-points, bands at 4 k-points): 20 s on 16 vCPUs (AMD EPYC).", "r²SCAN single point, 2 runs (8 atoms): 11 s (36 k-points) and 34 s (150 k-points) on 4 vCPUs (Intel Xeon).", "r²SCAN single point with band energies (8 atoms, 36 k-points, bands at 113 k-points): 21 s on 16 vCPUs (Intel Xeon).", "r²SCAN single point with band energies (8 atoms, 36 k-points, bands at 5 k-points): 11 s on 4 vCPUs (Intel Xeon).", "r²SCAN+SOC single point with band energies (8 atoms, 36 k-points, with a search for the band edges over many further k-points): 34 s on 16 vCPUs (AMD EPYC).", "Together these used 24 vCPU-minutes.", "Of these, the runs added for a study of the band edges with spin–orbit coupling (methods run: r²SCAN, r²SCAN+SOC) used 18 vCPU-minutes.", "A calculation may also rest on runs that weren't added for it."]}}